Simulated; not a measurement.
{"formula": "SiAs", "space_group": "C2/m", "property": "lattice thermal conductivity", "of": {"temperature_K": 300}, "method": {"name": "the phonons' Boltzmann equation with three-phonon, four-phonon and isotope scattering, and wave-like tunnelling between branches, on forces from r²SCAN+rVV10", "program": "The DFT code, phono3py 4.13 and FourPhonon 1.3, with our own scripts for the force constants", "known_error": "In our test of r²SCAN+rVV10 near 300 K on 14 crystals of layers or chains, and none of molecules, it was typically a factor of 1.4 from the measured value, and mostly too high."}, "notes": ["The conductivity is a mean over directions, for the perfect lattice as it is at 0 K, whether or not that survives to this temperature.", "The force constants were fitted to the forces in 118 randomly displaced supercells, with Born charges found by perturbation theory with r²SCAN.", "Across weak bonds the value is the least sure: in three layered crystals, other random supercells moved it by 11 to 24%, and the ratio of the best direction to the worst by up to 37%.", "The strongest bonds set the cubic forces' share, which says little of a loosely held atom.", "The carriers' medians are weighted by the heat that each mode carries, and that of the free path needn't be the product of the other two. These medians follow whichever modes still carry the heat, so more scattering can raise them.", "The carriers' speed along a direction is only its part that way, and the figures that name no direction are of the mean.", "Branches are counted from the lowest at each wavevector.", "The phonons' mesh has 714 wavevectors, and a listed mode's share of the heat is that of all its equivalent wavevectors together. The modes nearest Γ also stand for the longer waves that the mesh misses, so their shares, and those of the lowest frequencies, depend on the mesh.", "The grains' walls are taken to scatter every phonon. The values by axis within one grain have the bulk crystal's tunnelling.", "An element's sites are numbered in the order in which the structure lists them.", "Wavevectors q are in the reciprocal axes of the conventional cell.", "The remaining notes are on the crystal's structure and ground state.", "The gap in r²SCAN+rVV10 is typically 20 to 30% too narrow, by our tests."], "structure": {"cell": {"a": 16.235, "b": 3.67, "c": 9.63, "beta": 107.04}, "sites": [["Si", "4i", 0.0665, 0, 0.0901], ["Si", "4i", 0.2629, 0, 0.7063], ["Si", "4i", 0.368, 0, 0.5853], ["As", "4i", 0.0383, 0, 0.322], ["As", "4i", 0.3342, 0, 0.3282], ["As", "4i", 0.3496, 0, 0.9524]], "relaxed_in": "r²SCAN+rVV10", "starting_structure": "a calculated one from the Open Quantum Materials Database"}, "values": {"conductivity_W_per_m_K": 26, "conductivity_by_axis_W_per_m_K": {"a": 7.2, "b": 56, "c": 10}, "principal_conductivities_W_per_m_K": [2.4, 20, 56], "isotopically_pure_conductivity_W_per_m_K": 26, "conductivity_in_100_nm_grains_W_per_m_K": 10, "conductivity_by_axis_within_one_100_nm_grain_W_per_m_K": {"a": 2.6, "b": 23, "c": 3.9}, "frequency_below_which_heat_is_carried_in_100_nm_grains_cm-1": {"50%": 83, "90%": 143}, "percent_of_heat_by_the_lowest_three_branches_in_100_nm_grains": 44, "lattice_thermal_diffusivity_mm2_per_s": 17, "isochoric_heat_capacity_MJ_per_m3_K": 1.56, "heat_carriers": {"median_free_path_nm": 140, "median_speed_km_per_s": 2.5, "median_lifetime_ps": 47, "percent_of_heat_capacity_that_carries_half_the_heat": 2.3}, "heat_carriers_along_the_best_direction": {"median_speed_km_per_s": 2.3, "median_lifetime_ps": 43, "percent_of_heat_capacity_that_carries_half_the_heat": 2.3}, "heat_carriers_along_the_worst_direction": {"median_speed_km_per_s": 0.84, "median_lifetime_ps": 77, "percent_of_heat_capacity_that_carries_half_the_heat": 0.36}, "frequency_below_which_heat_is_carried_cm-1": {"50%": 61, "90%": 132}, "percent_of_heat_by_frequency_cm-1": {"0 to 20": 7, "20 to 40": 26, "40 to 60": 16, "60 to 80": 19, "80 to 100": 10, "100 to 120": 9, "120 to 140": 8, "140 to 160": 4, "over 160": 2}, "percent_of_heat_by_branch": {"1": 14, "2": 23, "3": 25, "4": 9, "5": 5, "6": 3, "7 to 36": 21}, "modes_that_carry_the_most_heat": [{"branch": 3, "at": "q = (0, 1/17, 1/7)", "equivalent_wavevectors": 4, "frequency_cm-1": 39, "speed_km_per_s": 5.5, "lifetime_ps": 180, "percent_of_heat": 2.9}, {"branch": 2, "at": "q = (0, 0, 1/7)", "equivalent_wavevectors": 2, "frequency_cm-1": 14, "speed_km_per_s": 3.1, "lifetime_ps": 960, "percent_of_heat": 2.8}, {"branch": 3, "at": "q = (0, 1/17, 0)", "equivalent_wavevectors": 2, "frequency_cm-1": 33, "speed_km_per_s": 6.0, "lifetime_ps": 230, "percent_of_heat": 2.5}, {"branch": 3, "at": "q = (1/3, 1/17, −1/7)", "equivalent_wavevectors": 4, "frequency_cm-1": 36, "speed_km_per_s": 5.5, "lifetime_ps": 110, "percent_of_heat": 2.0}, {"branch": 2, "at": "q = (1/3, 1/17, 0)", "equivalent_wavevectors": 4, "frequency_cm-1": 27, "speed_km_per_s": 3.3, "lifetime_ps": 240, "percent_of_heat": 1.6}, {"branch": 3, "at": "q = (1/3, 1/17, 0)", "equivalent_wavevectors": 4, "frequency_cm-1": 44, "speed_km_per_s": 5.2, "lifetime_ps": 86, "percent_of_heat": 1.5}, {"branch": 3, "at": "q = (1/3, 0, 0)", "equivalent_wavevectors": 2, "frequency_cm-1": 29, "speed_km_per_s": 4.6, "lifetime_ps": 160, "percent_of_heat": 1.4}, {"branch": 2, "at": "q = (0, 1/17, 0)", "equivalent_wavevectors": 2, "frequency_cm-1": 18, "speed_km_per_s": 3.4, "lifetime_ps": 340, "percent_of_heat": 1.2}], "heat_capacity_weighted_anharmonic_linewidth_percent_of_frequency": 0.36, "cubic_forces_at_classical_thermal_displacements_percent_of_harmonic": 14, "four_phonon_percent_of_heat_carrying_phonons_scattering": 7, "tunnelling_percent_of_conductivity": 0}, "ground_state": {"method": "r²SCAN+rVV10", "program": "dft", "energy_above_hull_meV_per_atom": 0, "magnetic_order": "none"}, "notes_on_the_results": {"notes": ["The direction of the lowest principal value lies 31° from a.", "The conductivity would be 9% higher without four-phonon scattering, and 15% lower in the relaxation-time approximation.", "Our own correction for the longest sound waves, which phono3py's mesh samples poorly, gives 9% of the conductivity.", "By the fitted force constants, the lowest optical mode at Γ is 68 cm⁻¹, with 76% of its kinetic energy on As (34% on As1 and 22% on As2) and 24% on Si; and the lowest mode of the waves that double the cell, at q = (0, 0, 1/2), is 20 cm⁻¹, with 78% of its kinetic energy on As (40% on As3 and 25% on As1) and 22% on Si (15% on Si1). Under 40 cm⁻¹ the fit can be off by tens of cm⁻¹, and can hide a weak instability.", "A separate calculation of its harmonic spectrum, by frozen waves, found no imaginary mode at its own wavevectors."]}, "run_times": {"this_property": ["Drawing of randomly displaced supercells: 2 s on 4 vCPUs (AMD EPYC).", "r²SCAN+rVV10 single point, 122 runs: from 8 s (36 atoms, 2×2×2 k-mesh) to 36 s (60 atoms, 18 k-points) on 16 vCPUs, summing to 34 min.", "r²SCAN DFPT permittivity and Born charges with their ground state (12 atoms, 96 k-points, further k-points of its own for the field's response): 2.9 min on 4 vCPUs (Intel Xeon Platinum 8559C).", "phono3py and FourPhonon, phonon Boltzmann transport with three-phonon scattering and randomly sampled four-phonon processes, after a fit of force constants to given forces (12 atoms, 714 three-phonon q-points): 8.0 min on 16 vCPUs (AMD EPYC).", "Together these used 11 vCPU-hours."]}}